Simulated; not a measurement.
{"formula": "Tl2MnZr2S6", "space_group": "C2/m", "property": "band gap", "method": {"name": "HSE06, without phonons or spin–orbit coupling, but for the values that name the coupling", "program": "dft", "known_error": "In our tests on 44 magnetic insulators of 3d metals, HSE06 missed the measured gap, mostly an edge of absorption, by 0.7 eV on average, and was usually too wide."}, "notes": ["Whether the gap is direct is judged in the zone of the magnetic cell, which is twice as large as the crystal's primitive cell and folds its bands.", "That is with the moments along c, and is only an estimate, since a magnet's band edges may be other states in the two methods.", "The remaining notes are on the crystal's structure and ground state.", "r²SCAN+rVV10 can choose the wrong magnetic order, or give one to a crystal that really has none."], "values": {"band_gap_eV": 1.73, "gap_type": "indirect", "least_direct_gap_eV": 1.84, "band_gap_with_spin_orbit_eV": 1.71}, "structure": {"cell": {"a": 6.421, "b": 11.115, "c": 7.802, "beta": 105.65}, "sites": [["Tl", "4g", 0, 0.1653, 0], ["Mn", "2c", 0, 0, 0.5], ["Zr", "4h", 0, 0.3331, 0.5], ["S", "4i", 0.274, 0, 0.3095], ["S", "8j", 0.2324, 0.1684, 0.6921]], "relaxed_in": "r²SCAN+rVV10", "starting_structure": "a calculated one from the Alexandria database"}, "ground_state": {"method": "r²SCAN+rVV10", "program": "dft", "energy_above_hull_meV_per_atom": 2, "band_gap_eV": 1.17, "band_gap_with_spin_orbit_eV": 1.16, "magnetic_order": "antiferromagnetic"}, "notes_on_the_results": {"notes": ["The gap with spin–orbit coupling is HSE06's, less the 0.02 eV that the coupling takes from the gap in r²SCAN+rVV10 on this structure."]}, "run_times": {"this_property": ["HSE06 single point with band energies (22 atoms, 18 k-points, bands at 11 k-points, spin-polarised): 1.7 min on 32 vCPUs (Intel Xeon)."]}}